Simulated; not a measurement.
{"formula": "Cs2Li4BiSb", "space_group": "Pmm2", "property": "electric field gradients and quadrupole couplings", "method": {"name": "r²SCAN+rVV10", "program": "dft", "known_error": "In our tests on 74 crystals, 83 quadrupole couplings of various elements lay typically 10% from the measured ones, and within 25% four times in five, though small ones can be far off."}, "notes": ["The gradients are for atoms at rest. Vzz is the tensor's principal value of largest size. A coupling is the size of eQVzz/h, for the isotope's tabulated quadrupole moment Q (Stone, IAEA, INDC(NDS)-0833, 2021, and for Bi arXiv:2503.19488). A site's number counts its element's sites in the structure's order. The gradients are calculated with harder PAW data than usual, which can change the gradients at elements other than Bi by about a tenth.", "Spin–orbit coupling is left out, which can move the gradients at and beside Bi and Sb. In our tests it moved some heavy elements' by next to nothing, and Bi's in Bi₂Se₃ by over half.", "The remaining notes are on the crystal's structure and ground state.", "Without spin–orbit coupling, the gap in r²SCAN+rVV10 of a compound of Pb, Bi or Po can be far wider than the real one, as it is in PbTe and Bi₂Te₃.", "With spin–orbit coupling a gap in r²SCAN+rVV10 is usually too narrow, so it needn't be nearer the real one than the gap without."], "values": {"sites": {"Cs1": {"Vzz_1e21_V_per_m2": -5.87, "asymmetry": 0.39, "isotope": "133Cs", "quadrupole_coupling_size_MHz": 0.487, "highest_NQR_line_MHz": 0.103}, "Cs2": {"Vzz_1e21_V_per_m2": -6.12, "asymmetry": 0.3, "isotope": "133Cs", "quadrupole_coupling_size_MHz": 0.508, "highest_NQR_line_MHz": 0.108}, "Li1": {"Vzz_1e21_V_per_m2": 0.24, "asymmetry": 0.09, "isotope": "7Li", "quadrupole_coupling_size_MHz": 0.231, "highest_NQR_line_MHz": 0.116}, "Li2": {"Vzz_1e21_V_per_m2": 0.24, "asymmetry": 0.11, "isotope": "7Li", "quadrupole_coupling_size_MHz": 0.228, "highest_NQR_line_MHz": 0.114}, "Bi": {"Vzz_1e21_V_per_m2": 15.6, "asymmetry": 0.59, "Vzz_axis": "along c", "isotope": "209Bi", "quadrupole_coupling_size_MHz": 159, "highest_NQR_line_MHz": 25.7}, "Sb": {"Vzz_1e21_V_per_m2": 6.13, "asymmetry": 0.3, "isotope": "121Sb", "quadrupole_coupling_size_MHz": 80.4, "highest_NQR_line_MHz": 23.7}}}, "structure": {"cell": {"a": 4.842, "b": 7.527, "c": 7.05}, "sites": [["Cs", "1a", 0, 0, 0], ["Cs", "1d", 0.5, 0.5, 0.2033], ["Li", "2g", 0, 0.1843, 0.5167], ["Li", "2h", 0.5, 0.3096, 0.6789], ["Bi", "1b", 0, 0.5, 0.7445], ["Sb", "1c", 0.5, 0, 0.4604]], "relaxed_in": "r²SCAN+rVV10", "starting_structure": "a calculated one from the Open Quantum Materials Database"}, "ground_state": {"method": "r²SCAN+rVV10", "program": "dft", "energy_above_hull_meV_per_atom": 0, "magnetic_order": "none"}, "notes_on_the_results": {"notes": ["By Löwdin's projections, Bi's p orbital along the axis of Vzz holds 1.47 electrons, and the two across it 1.53 each on average. These counts move charge from anions to cations, so they compare only between sites with like neighbours, and to about 0.03 electron. In our tests an imbalance of under 0.2 electron followed the gradient poorly."]}, "run_times": {"this_property": ["r²SCAN+rVV10 single point with electric field gradients (8 atoms, 144 k-points, 800 eV cutoff): 2.7 min on 4 vCPUs (Intel Xeon).", "r²SCAN+rVV10 single point (8 atoms, 144 k-points): 18 s on 4 vCPUs (AMD EPYC).", "Together these used 12 vCPU-minutes."]}}